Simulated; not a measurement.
{"formula": "La3RhGa3Sn2", "space_group": "P-62m", "property": "optical response and colour of a metal", "method": {"name": "r²SCAN", "program": "dft", "known_error": "In our tests on 21 metals, its reflectance near 633 nm missed the measured one by 4 percentage points in the median, but by 19 to 28 in copper, TiN and AuAl₂, and in an earlier test by 38 in VN."}, "notes": ["The spectrum is that of independent particles, without local fields or spin–orbit coupling. The free electrons' damping isn't calculated, but taken as 0.1 eV. The transitions between bands are smeared by 0.1 eV, and their lifetimes, which would smooth peaks and dips, are left out.", "A reflectance is a flat surface's at normal incidence, and the colour is that of its mirror reflection in daylight. They and ε are means over polarisations. The film is free-standing and has that mean ε, and the sunlight is AM1.5G. The sphere is far smaller than the wavelength, and a value for a range is a mean over photon energy. The dip is the lowest clear local minimum from 390 to 750 nm, and its place is only rough.", "r²SCAN misplaces the f levels of La, so the transitions from or to them are unreliable.", "The lowest plasmon is taken as the first energy at which ε₁ rises through zero with an ε₂ under 2, or under 5 if that zero is sharp. The strongest peak of energy loss can lie far higher. Over 8 eV ε₁ often grazes zero, so the plasmon can be many eV wide, and another zero could have counted. Its energy hasn't been tested against measurement."], "structure": {"cell": {"a": 7.543, "c": 4.538}, "sites": [["La", "3f", 0.3845, 0, 0], ["Rh", "1a", 0, 0, 0], ["Ga", "3g", 0.7875, 0, 0.5], ["Sn", "2d", "1/3", "2/3", 0.5]], "relaxed_in": "r²SCAN", "starting_structure": "a calculated one from the Alexandria database"}, "values": {"unscreened_plasma_energy_of_free_electrons_eV": 2.78, "least_unscreened_plasma_energy_over_polarisations_eV": 2.42, "polarisation_of_plasmon_and_onset": "along c", "lowest_plasmon_eV": 13.24, "interband_onset_eV": null, "reflectance_percent": {"450 nm": 51, "550 nm": 48, "633 nm": 53, "650 nm": 54}, "permittivity_at_633_nm": {"ε1": 3.0, "ε2": 24}, "dip_in_reflectance": {"wavelength_nm": 550, "reflectance_percent": 48}, "interband_ε2": {"0.5 eV": 20, "0.75 eV": 24, "1 eV": 26, "1.25 eV": 25, "1.5 eV": 27, "2 eV": 23, "3 eV": 18, "5 eV": 7.5}, "colour_CIELAB": {"L*": 76, "a*": 3, "b*": -1, "C*": 3}, "sunlight_absorbed_by_an_opaque_piece_percent": 47, "daylight_through_a_10_nm_film_percent": 22, "width_of_hyperbolic_range_eV": 0.0, "absorption_of_a_small_sphere_in_water_um2_per_um3": {"400 to 700 nm": 12, "700 to 1350 nm": 4.4}, "mean_interband_ε2_from_800_to_2500_nm": 25}, "ground_state": {"method": "r²SCAN", "program": "dft", "energy_above_hull_meV_per_atom": 86, "magnetic_order": "none"}, "notes_on_the_results": {"notes": ["The free electrons' plasma energy is 2.78 eV (2.4 across c and 3.4 along c). The plasmon is given for light polarised along c, where the crystal conducts best. That polarisation's ε₁ first rises through zero at 0.58 eV, but with an ε₂ of 22 that is too damped to count as a plasmon. The lowest zero that is sharp, or has little loss, is the plasmon at 13.24 eV.", "Up to 8 eV, the mean ε₂ of the transitions between bands has local peaks of 29 at 0.9 eV and 30 at 1.4 eV. For light polarised along c, the ε₂ of the transitions between bands is already over 1 at 0.3 eV, the lowest energy that is looked at, so no onset is given. A clear window, in which it stays under 1 just above the plasmon, is looked for only where the plasmon lies under 5 eV.", "At 633 nm, by axis, ε is 2.3 + 28i across c and 4.5 + 15i along c. Depending on the polarisation, it reflects 58% across c and 45% along c, a contrast of 13 points.", "The absorption of a small sphere of it in water has no strong, clear peak between 0.5 and 5 eV, but rises to 71 μm² per μm³ by 5 eV. The sphere's plasmon needs ε₁ near −3.5 and a small ε₂.", "From 2.56 eV to 3.28 eV, ε₁ is negative for one polarisation and positive for another, and that is the widest of several such stretches. But to count as hyperbolic it has to be larger in size than ε₂ in both, and no such range is 0.05 eV wide. Within that stretch it comes nearest at 3.08 eV, where ε is −4.0 + 17i across c and 4.3 + 18i along c."]}, "run_times": {"this_property": ["r²SCAN single point with independent-particle optics (9 atoms, 360 k-points, 165 bands, k·p interpolation between the k-points): 3.6 min on 4 vCPUs (Intel Xeon)."]}}